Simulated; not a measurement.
{"material": "amorphous SiO₂/largely crystalline HfO₂ with an oxide layer of 75% Y and 25% Eu", "family": "dipole layers between amorphous silica and largely crystalline hafnia", "design": {"dopant": "Y", "codopant": "Eu", "share": 25}, "added_cations_1e14_per_cm2": {"Eu": 1.81, "Y": 5.44}, "method": "Learned potentials made this structure. NEP89 quenched the two films, and PET-MAD relaxed them, and then, with every mass set to 25 u, melted the middle of the stack at 5000 K, held it at 3200 K for 4.5 ps, cooled it to 1400 K in 9 ps and then to 100 K, and relaxed it. r²SCAN in VASP at 420 eV (PAW, Γ point, dipole correction) then relaxed it for up to 12 steps, towards 0.12 eV/Å. Atoms tagged 0 stayed where the potentials put them, and those tagged 2 moved as one body. A threshold shift is the vacuum step of a blank, which is the same stack with a layer of HfO₂, less this stack's. The learned potential is poor for open 4f shells, so it melted Y in place of Eu, and only the DFT relaxation tells the two apart. There Eu is trivalent, with its 4f electrons held in the core, so their levels are left out of the gap. Our DFT code has no PAW file of Eu, Gd or Yb with 4f in the core, so VASP calculated these cells. The undoped ones are our DFT code's.", "check_against_measurements": "This method missed its check: for six elements, differences between mean shifts were 0.32 V off, where 0.25 was allowed and predicting no change gives 0.44. That supports a large change's direction, and not its size. The other quantities are unchecked. No measured shift was compared for Eu. Measured with Y alone, in other stacks: −0.14 V for 0.1 nm of its oxide, and −0.22 V for 0.7 nm (Zheng et al., IEEE Transactions on Electron Devices, 2022).", "limits": "There is no silicon channel, gate metal or fixed charge, and the layer was put at the interface by hand. The potentials have no explicit long-range electrostatics. PET-MAD's energies favour large dipoles more than r²SCAN's do, so it probably exaggerates differences between layers. The slab's free faces can set its gap. The melt's height is fixed by an assumed volume for each oxide, which the added thickness mostly repeats.", "note": "This is one small glass. Its step scatters from glass to glass by 0.6 to 1.2 V, depending on the layer, so only the mean of many is a prediction. A state's shares are of its weight inside VASP's PAW spheres, and another division would give other shares.", "zero_of_the_shifts": "The blank only adds HfO₂ to HfO₂, which should shift nothing, yet its vacuum step lies 0.26 ± 0.05 V from that of the stack with no layer, for an unknown cause. So the zero of these shifts is unsure by about that much, and those from the blank were mostly more negative than the measured ones.", "threshold_shift_of_all_cells_V": {"mean": -0.601, "standard_error": 0.073, "cells": 128, "mean_from_the_stack_with_no_layer": -0.336}, "r2SCAN": {"vacuum_step_hafnia_less_silica_eV": -0.633, "slab_gap_eV": 4.05, "highest_filled_state_shares": {"O": 0.92, "Si": 0.0, "Hf": 0.05, "Y": 0.02, "Eu": 0.01}, "lowest_empty_state_shares": {"O": 0.18, "Si": 0.01, "Hf": 0.65, "Y": 0.15, "Eu": 0.01}, "threshold_shift_V": -0.457, "largest_force_left_eV_per_angstrom": 0.126, "dopants": {"Eu": {"effective_coordination_number": 5.28, "oxygen_bond_angstrom": 2.308, "share_of_its_oxygens_on_Si": 0.7, "share_of_its_oxygens_on_Hf": 0.4}, "Y": {"effective_coordination_number": 6.08, "oxygen_bond_angstrom": 2.321, "share_of_its_oxygens_on_Si": 0.4, "share_of_its_oxygens_on_Hf": 0.63}}, "Si_O_Si_bridges": 42, "oxygens_on_one_Si": 12, "O_O_bonds": 0}, "structure_from_the_learned_potentials": {"cell_angstrom": [10.5, 10.5, 29.0], "elements": "O O O Si O O Si Si O O O O O O Si O O Si Si O O O Si O O Si Si Si Si O O O Si Si O O O O O O O O O Si O Si O O O O O O Si Si Si O Si O Si O Si O O Si O Si Si O O O O O O O Hf Hf O O O Hf O O O Hf O Hf Hf O O O O Hf O Hf O O Hf O Hf O Hf O O Hf O Hf O O O O O O Hf O O O O Hf Hf Hf O O O O O Hf O Hf O O O Hf Hf Hf O O Hf O Hf O O O O O O Y Y O O Y O O Y Y O O Eu O O O Y O O Eu", "tags": "01010100010011000111100111110000001010000111001100110011100000001111001121211112211112222111111121111222212212222111221122211112121121122122112111111111111111111111", "positions_angstrom": [[1.491, 1.993, 8.84], [1.849, 4.487, 9.956], [9.067, 2.102, 5.334], [6.635, 9.005, 10.733], [9.126, 8.83, 7.491], [1.672, 7.279, 12.613], [10.117, 4.784, 8.215], [3.852, 3.66, 6.503], [1.049, 8.034, 7.558], [5.164, 8.77, 10.123], [8.272, 7.332, 5.491], [5.706, 0.946, 8.061], [7.608, 2.257, 9.646], [0.276, 10.159, 9.032], [5.2, 6.271, 7.117], [8.322, 10.027, 5.296], [3.523, 3.583, 8.063], [0.769, 0.918, 9.924], [2.489, 4.027, 11.414], [10.266, 3.301, 14.636], [9.334, 8.599, 12.138], [2.605, 4.09, 5.59], [10.39, 8.672, 8.494], [1.496, 0.414, 11.273], [9.067, 6.007, 11.587], [8.883, 3.004, 10.356], [8.347, 9.412, 13.15], [8.171, 5.015, 12.582], [1.323, 4.971, 5.965], [8.034, 4.657, 5.687], [4.728, 7.453, 6.111], [4.507, 6.543, 8.565], [7.152, 0.854, 8.812], [3.943, 8.838, 6.407], [2.966, 7.588, 10.393], [4.949, 4.838, 6.413], [9.623, 4.322, 9.701], [9.481, 3.463, 7.511], [6.614, 1.457, 5.615], [8.233, 0.871, 7.593], [0.058, 4.29, 5.225], [7.3, 10.193, 9.871], [3.99, 2.928, 13.427], [4.052, 7.954, 9.245], [1.112, 4.947, 7.593], [1.286, 8.006, 5.946], [10.015, 1.813, 10.601], [3.319, 2.803, 10.674], [4.82, 10.1, 5.98], [6.773, 6.34, 7.378], [8.576, 3.506, 11.907], [10.087, 7.707, 9.763], [9.26, 3.594, 5.894], [5.319, 1.043, 6.47], [2.546, 3.173, 9.246], [3.396, 5.322, 11.936], [3.617, 1.54, 14.102], [9.29, 6.03, 7.576], [9.034, 8.709, 5.867], [0.013, 8.662, 5.217], [8.076, 6.075, 6.494], [2.578, 8.879, 5.557], [1.52, 6.485, 5.468], [8.101, 0.973, 5.97], [7.516, 7.692, 10.457], [3.085, 6.95, 11.914], [9.041, 7.48, 10.978], [4.023, 3.716, 18.225], [3.565, 8.89, 7.986], [4.25, 2.17, 6.074], [6.85, 9.433, 12.323], [9.06, 0.28, 13.635], [6.744, 5.329, 23.076], [3.136, 9.139, 14.984], [4.032, 5.566, 23.176], [5.975, 7.631, 17.921], [6.172, 2.302, 17.722], [4.561, 8.972, 18.437], [1.964, 3.816, 19.831], [4.148, 1.663, 23.216], [8.056, 0.214, 23.218], [3.599, 1.624, 15.776], [8.592, 1.814, 16.869], [9.153, 8.867, 19.306], [8.911, 5.42, 13.964], [6.813, 7.256, 22.39], [1.25, 3.522, 21.607], [5.11, 7.279, 23.609], [10.33, 3.446, 23.195], [4.885, 4.403, 15.943], [6.101, 7.267, 15.958], [0.614, 6.995, 17.303], [3.018, 0.463, 18.082], [2.259, 10.398, 16.229], [0.149, 6.863, 15.425], [6.231, 0.509, 19.532], [9.406, 9.036, 23.011], [1.049, 10.084, 19.704], [3.251, 5.263, 19.309], [1.843, 8.611, 17.417], [7.796, 1.877, 18.939], [7.872, 8.014, 23.783], [8.159, 6.139, 21.245], [9.022, 5.066, 22.77], [5.539, 1.913, 21.783], [6.016, 4.353, 17.563], [2.562, 2.073, 22.134], [4.742, 5.353, 21.361], [7.66, 4.349, 16.262], [2.178, 4.979, 22.613], [2.827, 10.455, 23.375], [8.331, 8.97, 21.301], [6.234, 3.835, 21.628], [9.823, 5.359, 17.41], [3.242, 9.642, 21.062], [4.961, 6.042, 18.546], [10.105, 6.726, 23.256], [4.021, 8.893, 22.845], [2.844, 3.892, 16.516], [5.121, 0.544, 17.884], [4.479, 3.613, 23.69], [5.34, 10.474, 23.336], [7.867, 3.253, 22.674], [2.006, 0.974, 13.96], [2.38, 7.053, 20.097], [8.939, 5.305, 19.336], [9.393, 3.276, 18.885], [9.233, 1.758, 22.553], [7.009, 3.846, 19.778], [0.054, 0.308, 23.163], [7.325, 8.561, 18.945], [9.531, 3.484, 16.451], [6.676, 0.073, 21.71], [2.724, 8.957, 19.221], [2.544, 4.941, 14.855], [2.725, 7.306, 23.071], [1.535, 0.177, 21.642], [9.146, 0.283, 18.686], [1.142, 6.784, 21.864], [5.647, 8.727, 21.442], [0.26, 1.778, 20.999], [10.365, 5.066, 21.151], [0.684, 8.752, 21.979], [8.129, 1.385, 20.924], [9.368, 8.338, 17.227], [0.575, 1.579, 18.639], [4.74, 4.866, 13.871], [4.226, 7.718, 12.779], [6.602, 5.173, 12.758], [8.313, 6.524, 15.81], [6.099, 10.092, 16.441], [2.216, 5.623, 17.604], [5.416, 8.969, 14.58], [2.558, 9.583, 12.844], [4.431, 0.28, 13.448], [1.099, 2.994, 17.034], [0.708, 5.51, 13.829], [0.394, 0.315, 16.385], [1.297, 3.721, 12.421], [7.914, 8.676, 14.534], [8.816, 10.249, 16.176], [7.423, 6.017, 18.178], [10.164, 7.057, 19.357], [0.114, 1.911, 13.074]]}, "structure_after_r2SCAN": {"cell_angstrom": [10.5, 10.5, 29.0], "elements": "O O O Si O O Si Si O O O O O O Si O O Si Si O O O Si O O Si Si Si Si O O O Si Si O O O O O O O O O Si O Si O O O O O O Si Si Si O Si O Si O Si O O Si O Si Si O O O O O O O Hf Hf O O O Hf O O O Hf O Hf Hf O O O O Hf O Hf O O Hf O Hf O Hf O O Hf O Hf O O O O O O Hf O O O O Hf Hf Hf O O O O O Hf O Hf O O O Hf Hf Hf O O Hf O Hf O O O O O O Y Y O O Y O O Y Y O O Eu O O O Y O O Eu", "tags": "01010100010011000111100111110000001010000111001100110011100000001111001121211112211112222111111121111222212212222111221122211112121121122122112111111111111111111111", "positions_angstrom": [[1.491, 1.993, 8.84], [1.798, 4.463, 9.932], [9.067, 2.102, 5.334], [6.596, 8.973, 10.66], [9.126, 8.83, 7.491], [1.534, 7.304, 12.465], [10.117, 4.784, 8.215], [3.852, 3.66, 6.503], [1.049, 8.034, 7.558], [5.121, 8.758, 10.091], [8.272, 7.332, 5.491], [5.706, 0.946, 8.061], [7.555, 2.271, 9.614], [0.261, 10.164, 9.009], [5.2, 6.271, 7.117], [8.322, 10.027, 5.296], [3.523, 3.583, 8.063], [0.718, 0.941, 9.896], [2.408, 3.988, 11.41], [10.036, 3.385, 14.521], [9.239, 8.587, 12.103], [2.605, 4.09, 5.59], [10.39, 8.672, 8.494], [1.419, 0.437, 11.251], [8.995, 6.004, 11.6], [8.824, 3.025, 10.327], [8.204, 9.374, 13.093], [7.969, 5.012, 12.514], [1.323, 4.971, 5.965], [8.034, 4.657, 5.687], [4.728, 7.453, 6.111], [4.507, 6.543, 8.565], [7.152, 0.854, 8.812], [3.943, 8.838, 6.407], [2.889, 7.569, 10.319], [4.949, 4.838, 6.413], [9.576, 4.348, 9.691], [9.481, 3.463, 7.511], [6.614, 1.457, 5.615], [8.233, 0.871, 7.593], [0.058, 4.29, 5.225], [7.3, 10.161, 9.829], [3.838, 2.899, 13.46], [4.017, 7.939, 9.229], [1.112, 4.947, 7.593], [1.286, 8.006, 5.946], [9.944, 1.824, 10.531], [3.3, 2.805, 10.673], [4.82, 10.1, 5.98], [6.773, 6.34, 7.378], [8.454, 3.522, 11.855], [10.074, 7.699, 9.758], [9.26, 3.594, 5.894], [5.319, 1.043, 6.47], [2.543, 3.169, 9.24], [3.276, 5.308, 11.903], [3.536, 1.453, 14.043], [9.29, 6.03, 7.576], [9.034, 8.709, 5.867], [0.013, 8.662, 5.217], [8.076, 6.075, 6.494], [2.578, 8.879, 5.557], [1.52, 6.485, 5.468], [8.101, 0.973, 5.97], [7.483, 7.664, 10.368], [2.966, 6.926, 11.837], [8.992, 7.46, 10.94], [3.709, 3.821, 18.161], [3.565, 8.89, 7.986], [4.25, 2.17, 6.074], [6.742, 9.389, 12.244], [8.849, 0.265, 13.571], [6.289, 5.359, 22.799], [2.949, 9.078, 14.833], [3.577, 5.596, 22.898], [5.642, 7.708, 17.682], [5.855, 2.338, 17.448], [4.205, 9.041, 18.105], [1.579, 4.041, 19.644], [3.693, 1.693, 22.938], [7.601, 0.244, 22.94], [3.643, 1.301, 15.692], [8.358, 1.854, 16.663], [8.834, 8.904, 19.133], [8.603, 5.421, 13.939], [6.358, 7.286, 22.112], [0.794, 3.552, 21.329], [4.655, 7.309, 23.331], [9.874, 3.476, 22.918], [4.529, 4.402, 15.877], [5.796, 7.218, 15.736], [0.318, 7.054, 17.165], [2.632, 0.493, 17.898], [2.0, 10.34, 16.043], [-0.094, 6.928, 15.29], [5.832, 0.563, 19.252], [8.951, 9.066, 22.734], [0.624, 10.047, 19.439], [2.992, 5.382, 19.251], [1.55, 8.638, 17.197], [7.418, 1.897, 18.696], [7.417, 8.044, 23.505], [7.704, 6.169, 20.967], [8.567, 5.096, 22.492], [5.084, 1.943, 21.505], [5.701, 4.406, 17.456], [2.107, 2.102, 21.856], [4.287, 5.383, 21.084], [7.327, 4.369, 16.133], [1.722, 5.008, 22.335], [2.371, 10.485, 23.098], [7.876, 9.0, 21.023], [5.779, 3.864, 21.35], [9.519, 5.43, 17.244], [2.835, 9.757, 20.806], [4.637, 6.151, 18.36], [9.65, 6.756, 22.978], [3.566, 8.923, 22.568], [2.499, 4.132, 16.468], [4.783, 0.597, 17.541], [4.024, 3.643, 23.413], [4.885, 10.504, 23.058], [7.412, 3.283, 22.397], [1.896, 0.932, 13.969], [2.048, 7.163, 19.895], [8.589, 5.357, 19.134], [8.982, 3.343, 18.65], [8.778, 1.788, 22.275], [6.562, 3.868, 19.524], [-0.401, 0.338, 22.885], [7.019, 8.601, 18.667], [9.194, 3.573, 16.292], [6.221, 0.103, 21.432], [2.407, 9.038, 18.992], [2.312, 5.029, 14.716], [2.27, 7.336, 22.794], [1.08, 0.206, 21.365], [8.746, 0.295, 18.463], [0.686, 6.814, 21.586], [5.191, 8.757, 21.165], [-0.166, 1.803, 20.705], [9.888, 5.063, 20.9], [0.228, 8.782, 21.701], [7.695, 1.409, 20.667], [9.123, 8.36, 17.1], [0.198, 1.528, 18.302], [4.576, 4.889, 13.846], [4.104, 7.685, 12.698], [6.392, 5.156, 12.567], [8.029, 6.582, 15.726], [5.94, 10.053, 16.273], [1.936, 5.761, 17.48], [5.219, 8.937, 14.414], [2.416, 9.544, 12.73], [4.274, 0.232, 13.24], [0.827, 3.078, 16.86], [0.442, 5.563, 13.66], [0.134, 0.334, 16.204], [1.187, 3.666, 12.36], [7.74, 8.624, 14.449], [8.501, 10.266, 16.061], [7.091, 6.08, 17.968], [9.845, 7.087, 19.256], [-0.029, 1.877, 13.084]]}, "run_times": ["melt and quench of 2 cells with the learned potential PET-MAD, 64 runs (164 atoms): 2,312 to 5,777 s each on 4 vCPUs (AMD EPYC, Intel Xeon).", "r²SCAN relaxation in VASP, 128 runs (164 atoms): 1,114 to 4,416 s each on 16 vCPUs (AMD EPYC, Intel Xeon).", "HSE06 single point in VASP, 4 runs (164 atoms): 1,417 to 2,151 s each on 16 vCPUs (AMD EPYC)."]}